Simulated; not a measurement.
{"formula": "FeNi3Pt12", "space_group": "P4/mmm", "property": "relaxed structure and formation energy", "method": {"name": "r²SCAN", "program": "our DFT code", "known_error": "On magnetic metals in our tests, it missed measured formation enthalpies by 0.08 eV per atom and volumes by 2% on average. Its competing phases and elements may have used any of our builds. Put on one zero, their energies agreed within 0.13 meV per atom in nine of ten, but about one magnetic run in fifty ended in another state."}, "notes": ["A learned potential took the relaxation's first steps, and DFT finished it. No distortion of lower symmetry was looked for, except any that an order of spins or orbitals brings, so the crystal may be unstable against one.", "The values with spin–orbit coupling rest on a further run, with no atom moved and the spins started along c. All the others leave it out. In our tests on six compounds, our DFT code and VASP differed by 0.01 eV per atom on average in the coupling's effect on the formation energy.", "The hull is built from a list of measured and predicted phases of these elements, in the same method. Most of those were relaxed by a learned potential and then loosely by DFT, which in a few left the potential's cell as it was.", "In our tests the cohesive energies of 22 transition metals missed by 0.4 eV per atom on average, and a compound carries its elements' errors in proportion.", "The states at the Fermi level are averaged over about 0.1 eV.", "A label such as Ni1 counts that element's sites, in the structure's order.", "The formation energy is relative to ferromagnetic bcc Fe, ferromagnetic fcc Ni and fcc Pt.", "Our list of phases has no other structure of this formula, so none was compared.", "r²SCAN puts the magnetic metals Cr, Fe and Co too low in energy beside many of their compounds, so one that has been made can seem unstable, most of all where that element is among its competing phases. In our tests, the formation energies of CoSb, Co₂P, Zr₂Co, HfCo₂, FeGe, FeSi and Cr₃Si lay about 0.1 to 0.2 eV per atom above measured ones, but those of Pt's alloys with Cr or Fe (CrPt₃, FePt, FePt₃ and Fe₃Pt) lay about as far below.", "r²SCAN can give a metal moments that are too large, or that the real one lacks, and can choose the wrong order."], "values": {"formation_energy_eV_per_atom": -0.138, "energy_above_hull_meV_per_atom": 21, "cohesive_energy_eV_per_atom": 5.56, "band_gap_eV": 0.0, "states_at_fermi_level_per_eV_per_atom": 1.25, "unenhanced_sommerfeld_coefficient_mJ_per_K2_per_mol_of_atoms": 2.95, "density_g_per_cm3": 18.56, "volume_Å3_per_atom": 14.38, "magnetic_order": "ferromagnetic", "kind_of_order_is_decided_in_this_method": true, "net_moment_μB_per_formula_unit": 9.58, "formation_energy_with_spin_orbit_eV_per_atom": -0.126, "band_gap_with_spin_orbit_eV": 0.0, "states_at_fermi_level_with_spin_orbit_per_eV_per_atom": 1.25, "dimensions_of_bonding": 3, "is_polar": false, "nearest_neighbours_Å": {"Ni–Pt": 2.72, "Pt–Pt": 2.72, "Fe–Pt": 2.73}, "neighbours": {"Fe": "12 Pt at 2.73 Å [cuboctahedron]", "Ni1 and Ni2": "12 Pt at 2.72 to 2.75 Å [cuboctahedron]", "Pt1": "8 Pt at 2.73 Å and 4 Fe at 2.73 Å [cuboctahedron]", "Pt2, Pt3 and Pt5": "8 Pt at 2.72 to 2.73 Å and 4 Ni at 2.72 to 2.73 Å [cuboctahedron]", "Pt4": "2 Fe at 2.73 Å, 8 Pt at 2.73 Å and 2 Ni at 2.75 Å [cuboctahedron]"}, "shortest_distances_of_other_pairs_Å": {"Ni–Ni": 3.82, "Fe–Fe": 3.86, "Fe–Ni": 3.89}, "lowest_mixture_of_other_formulas": [{"formula": "NiPt2", "space_group": "I4/mmm", "share_of_atoms": 0.438, "formation_energy_eV_per_atom": -0.125, "structure_is_from": "Alexandria"}, {"formula": "FePt8", "space_group": "I4/mmm", "share_of_atoms": 0.375, "formation_energy_eV_per_atom": -0.168, "structure_is_from": "Alexandria"}, {"formula": "FeNi2Pt6", "space_group": "Fmmm", "share_of_atoms": 0.188, "formation_energy_eV_per_atom": -0.224, "structure_is_by_analogy": true}], "energy_above_that_mixture_meV_per_atom": 21}, "structure": {"cell": {"a": 3.863, "c": 15.419}, "sites": [["Fe", "1a", 0, 0, 0], ["Ni", "1b", 0, 0, 0.5], ["Ni", "2g", 0, 0, 0.2521], ["Pt", "1c", 0.5, 0.5, 0], ["Pt", "1d", 0.5, 0.5, 0.5], ["Pt", "2h", 0.5, 0.5, 0.2506], ["Pt", "4i", 0, 0.5, 0.1251], ["Pt", "4i", 0, 0.5, 0.3759]], "relaxed_in": "r²SCAN", "before_relaxation": {"source": "a calculated one from the Alexandria database", "space_group": "P4/mmm", "cell": {"a": 3.89, "c": 15.565}, "sites": [["Fe", "1a", 0, 0, 0], ["Ni", "1b", 0, 0, 0.5], ["Ni", "2g", 0, 0, 0.2524], ["Pt", "1c", 0.5, 0.5, 0], ["Pt", "1d", 0.5, 0.5, 0.5], ["Pt", "2h", 0.5, 0.5, 0.2504], ["Pt", "4i", 0, 0.5, 0.1253], ["Pt", "4i", 0, 0.5, 0.3755]]}}, "run_times": {"relaxation_and_ground_state": ["The learned potential PET-OMat, first guess at the structure, which DFT may not use (16 atoms): 7 s on 4 vCPUs (AMD EPYC).", "Our DFT code, r²SCAN single point, 2 runs (16 atoms, spin-polarised): 56 s (36 k-points) and 84 s (196 k-points, light settings) on 4 vCPUs (Intel Xeon).", "Our DFT code, r²SCAN single point, 3 runs (32 atoms, spin-polarised, light settings): from 2.4 min (128 k-points) to 3.0 min (98 k-points) on 16 vCPUs (Intel Xeon), summing to 7.9 min.", "Our DFT code, r²SCAN relaxation, 7 runs (spin-polarised): from 36 s (16 atoms, 196 k-points, 4 steps) to 15 min (64 atoms, 288 k-points, 4 steps) on 16 vCPUs (Intel Xeon), summing to 33 min.", "Our DFT code, r²SCAN single point, 3 runs (16 atoms, light settings): from 15 s (196 k-points) to 37 s (200 k-points, spin-polarised) on 4 vCPUs (Intel Xeon), summing to 88 s.", "Our DFT code, r²SCAN single point, 9 runs (spin-polarised): from 27 s (16 atoms, 392 k-points, light settings) to 5.2 min (64 atoms, 288 k-points) on 16 vCPUs (Intel Xeon), summing to 19 min.", "Our DFT code, r²SCAN single point with band energies (16 atoms, 1,152 k-points, bands at 111 k-points, spin-polarised): 75 s on 16 vCPUs (Intel Xeon).", "Our DFT code, r²SCAN single point with density of states (16 atoms, 98 k-points, 784-point k-mesh for the density of states, spin-polarised): 24 s on 16 vCPUs (Intel Xeon).", "Our DFT code, r²SCAN+SOC single point with density of states (16 atoms, 98 k-points, 784-point k-mesh for the density of states): 4.8 min on 16 vCPUs (Intel Xeon).", "Together these used 18 vCPU-hours."]}}